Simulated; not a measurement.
{"formula": "NaCoRhF6", "space_group": "P312", "property": "electric field gradients and quadrupole couplings", "method": {"name": "r²SCAN+U (U = 2.3 eV on Co)", "program": "dft", "known_error": "In our tests on 74 crystals, none a known magnet or with a U, 83 quadrupole couplings lay typically 10% from the measured ones, but small ones can be far off, and in four salts with nearly degenerate d orbitals Fe's Mössbauer splittings were mostly 1.6 to 3 times too large."}, "notes": ["The gradients are for atoms at rest. Vzz is the tensor's principal value of largest size. A coupling is the size of eQVzz/h, for the isotope's tabulated quadrupole moment Q (Stone, IAEA, INDC(NDS)-0833, 2021).", "The gradients are those of the magnetic state, whose order, uneven filling of the orbitals or slight distortion can give a site a gradient or an asymmetry that the structure's symmetry forbids. Where it makes a site's atoms differ, the largest is given. An NQR line leaves out the hyperfine field of that order, which would split it.", "The remaining notes are on the crystal's structure and ground state.", "In our tests on five chlorides and bromides, the gap in r²SCAN with a U was up to 1.5 eV too narrow. We have tested no fluoride, whose gap may be several eV too narrow.", "r²SCAN+U can choose the wrong magnetic order, or give one to a crystal that really has none."], "caution": "The crystal's structure or ground state is in some doubt; see the notes after the results.", "structure": {"cell": {"a": 5.315, "c": 4.764}, "sites": [["Na", "1a", 0, 0, 0], ["Co", "1d", "1/3", "2/3", 0.5], ["Rh", "1f", "2/3", "1/3", 0.5], ["F", "6l", 0.3562, 0.0089, 0.7201]], "relaxed_in": "r²SCAN+U (U = 2.3 eV on Co)", "starting_structure": "a calculated one from the Alexandria database"}, "values": {"sites": {"Na": {"Vzz_1e21_V_per_m2": -0.13, "asymmetry": 0.0, "Vzz_axis": "along c", "isotope": "23Na", "quadrupole_coupling_size_MHz": 0.326, "highest_NQR_line_MHz": 0.163}, "Co": {"Vzz_1e21_V_per_m2": 9.73, "asymmetry": 0.0, "isotope": "59Co", "quadrupole_coupling_size_MHz": 98.8, "highest_NQR_line_MHz": 21.2}, "Rh": {"Vzz_1e21_V_per_m2": -2.97, "asymmetry": 0.0}, "F": {"Vzz_1e21_V_per_m2": 12.7, "asymmetry": 0.71}}}, "ground_state": {"method": "r²SCAN+U", "program": "dft", "energy_above_hull_meV_per_atom": 5, "magnetic_order": "ferromagnetic", "kind_of_order_is_decided_in_this_method": false}, "notes_on_the_results": {"notes": ["The remaining notes are on the crystal's structure and ground state.", "The magnetic order is undecided, since the lowest states are too close to rank with confidence.", "The electrons with a U may settle in several states, and this is the lowest that a search found in this cell."]}, "run_times": {"this_property": ["r²SCAN+U single point with electric field gradients (9 atoms, 392 k-points, spin-polarised): 87 s on 4 vCPUs (Intel Xeon)."]}}